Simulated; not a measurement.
{"formula": "InSb", "space_group": "F-43m", "property": "a dopant's or impurity's charge states, levels and formation energy", "of": {"defect": "C on In's site"}, "series": ["Guests on In's site in InSb (F-43m)", "C on In's site in different crystals"], "results": {"r²SCAN+rVV10": {"method": {"name": "r²SCAN+rVV10 supercell at one k-point, searched from several starting structures in PBEsol, corrected for its size, and set against HSE06's band edges, with the energies of the states that are stable or nearly so from a larger supercell of 128 atoms at four k-points", "program": "VASP 6.6.1 for the supercells and the alignment of the band edges, and our DFT code for the host's permittivities, gap in HSE06 and competing phases, with our own scripts for the search, the relaxations and the size correction", "known_error": "As it's run here, 16 levels of single donors were 0.12 eV from measured ones on average, or 39% of their mean depth. It gave no value for 4 more, which may be the harder ones. For impurities of all sorts it missed our pass mark in Ge, since it lacked over a fifth of the levels and it often mistook the change from one guest to another: 29 levels were 24% of the gap off on average, and mostly too high. The tests of the method as it's run here weren't blind: the calculation, and our rules for which values count, were refined after results on those cases had been seen, though nothing was fitted to them. With earlier builds and no larger supercell, a blind test missed our pass mark on 20 donors, whose depths were 0.15 eV from measured ones on average (75% of the mean depth). Formation energies were checked only for 8 interstitial 3d metals in Si, and were 0.43 eV (16%) from measured ones on average, and mostly too low.", "formation_energies": "They are VASP's, all raised by 0.06 eV, which is our DFT code's difference from it on single points at a charge of +1, each with its own elements. That is because VASP's PAW files here are lighter."}, "values": {"host_band_gap_in_HSE06_eV": 0.36, "stable_charges": null, "transition_levels": [{"charges": "+1/0", "above_valence_band_eV": null, "below_conduction_band_eV": null}], "formation_energy_with_fermi_level_at_valence_band_top_eV": {"+1": null, "0": null}, "formation_energy_with_fermi_level_in_mid_gap_eV": null, "growth_for_these_energies": {"favours_the_defect": "most", "chemical_potentials_from_elements_at_0_K_eV": {"C": 0.0, "In": -0.41}, "in_equilibrium_with": ["elemental C", "elemental Sb"]}}, "bader_charges": {"method": "Bader's partition of r²SCAN+rVV10's density in our DFT code, on VASP's structures and spins, in units of e. They are usually much smaller than formal charges.", "by_the_cell's_charge": {"+1": {"guest": -1.05, "atom_that_it_replaces": 0.53, "nearest_neighbours": [{"element": "Sb", "count": 4, "mean_charge": -0.05, "in_the_perfect_crystal": -0.53}]}}}, "second_code": {"method": "Our DFT code repeated the stable states in r²SCAN+rVV10 as single points on VASP's structures and spins, with its own PAW files and its own energies of the elements. It then searched each for a lower electronic state, with the spin free and the atoms held. The structures, the band edges, any change in a larger supercell and any hydrogen-like estimate are taken from the first calculation, so those aren't checked.", "search_by_charge": {"+1": "It found no state more than 0.05 eV lower."}}}, "HSE06": {"method": {"name": "HSE06 supercell at one k-point, with the atoms relaxed from where r²SCAN+rVV10 left them after a search in PBEsol, and corrected for its size, with r²SCAN+rVV10's changes of energy in a larger supercell of 128 atoms at four k-points", "program": "Our DFT code, after the semilocal runs in VASP 6.6.1, with our own scripts for the search, the relaxations and the size correction", "known_error": "As it's run here, 19 levels of single donors were 0.10 eV from measured ones on average, or 32% of their mean depth. It gave no value for 1 more, which may be the harder ones. For impurities of all sorts it missed our pass mark in Ge, since it lacked over a fifth of the levels and it often mistook the change from one guest to another: 30 levels were 24% of the gap off on average, and mostly too high. The tests of the method as it's run here weren't blind: the calculation, and our rules for which values count, were refined after results on those cases had been seen, though nothing was fitted to them. With an earlier build of VASP, no larger supercell and the atoms held, a blind test missed our pass mark on 20 donors, whose depths were 0.13 eV from measured ones on average (59% of the mean depth)."}, "values": {"host_band_gap_eV": 0.36, "stable_charges": [1, 0], "further_charges_may_be_stable": true, "transition_levels": [{"charges": "+1/0", "above_valence_band_eV": null, "below_conduction_band_eV": null}]}}, "DD-RSH-CAM": {"method": {"name": "DD-RSH-CAM supercell at one k-point, with the atoms relaxed from where r²SCAN+rVV10 left them after a search in PBEsol, and corrected for its size, with r²SCAN+rVV10's changes of energy in a larger supercell of 128 atoms at four k-points", "program": "Our DFT code, after the semilocal runs in VASP 6.6.1, with our own scripts for the search, the relaxations and the size correction", "known_error": "As it's run here, 20 levels of single donors were 0.15 eV from measured ones on average, or 50% of their mean depth, and mostly too deep. For impurities of all sorts it missed our pass mark in Ge, since it lacked over a fifth of the levels and it often mistook the change from one guest to another: 30 levels were 23% of the gap off on average, and mostly too high. The tests of the method as it's run here weren't blind: the calculation, and our rules for which values count, were refined after results on those cases had been seen, though nothing was fitted to them. With an earlier build of VASP, no larger supercell and the atoms held, a blind test missed our pass mark on 17 donors, whose depths were 0.19 eV from measured ones on average (79% of the mean depth)."}, "values": {"host_band_gap_eV": 0.44, "stable_charges": [1, 0], "transition_levels": [{"charges": "+1/0", "above_valence_band_eV": 0.35, "below_conduction_band_eV": 0.08, "doubt": "One of its states may have a widely spread carrier, so it is less sure"}]}}}, "agreement": "The functionals HSE06 and DD-RSH-CAM agree that this defect can turn positive (a donor level), and that it is stable at a charge of +1 and 0. A level counts here however deep it is, and needn't dope the crystal. Further charges may be stable in HSE06. The defect has no settled list of charges in r²SCAN+rVV10. No level has a value in two of them. Levels that aren't settled in r²SCAN+rVV10 and HSE06 are left out of this comparison, and may differ more. These results aren't independent: the hybrids start from r²SCAN+rVV10's structures and spins, or from each other's, and try no other charge, and r²SCAN+rVV10 takes HSE06's band edges.", "explaining_quantities": {"about": "These are for the first supercell, and the charges that came out stable, except those whose energy is only an estimate. Each functional relaxes from the last one's structure, and stops once it's predicted to gain under 8 meV more (16 in r²SCAN, after its first step), so distances may be a few hundredths of an Å off its own minimum, or still the last one's. One k-point can split bonds that should be equal, by as much as 6% for a soft centre in a narrow gap, and so a splitting of that size doesn't show a real distortion. A guest's move off its site may be false too. Orbitals are Kohn–Sham ones at the supercell's one k-point, which misses the band edges, and count from that functional's own valence-band top with no correction for the cell's charge, so they aren't transition levels. The nearest atoms needn't all be bonded.", "host_band_edges_on_r²SCAN+rVV10's_structure_with_the_mean_potentials_aligned": {"r²SCAN+rVV10": {"valence_band_top_eV": 0.0, "conduction_band_bottom_eV": 0.11}, "HSE06": {"valence_band_top_eV": -0.2, "conduction_band_bottom_eV": 0.16}}, "host_static_permittivity_in_HSE06_principal_values": [16.0, 16.0, 16.0], "r²SCAN+rVV10": {"moments_and_shares": "within VASP's atomic spheres", "nearest_atoms_of_the_replaced_atom_Å": {"Sb": [2.82, 2.82, 2.82, 2.82]}, "by_charge": {"+1": {"is_settled": false, "no_atom_moved_in_this_functional": true, "nearest_atoms_Å": {"Sb": [2.31, 2.31, 2.34, 2.34]}, "guest_off_its_site_Å": 0.07, "largest_move_of_a_host_atom_Å": 0.53, "the_cell's_moment_μB": 0, "highest_filled_orbital": {"eV": -0.16, "percent_on_the_guest": 1}, "lowest_empty_orbital": {"eV": 0.13, "percent_on_the_guest": 16}}}}, "HSE06": {"moments_and_shares": "Hirshfeld's and Voronoi's, in our DFT code", "nearest_atoms_of_the_replaced_atom_Å": {"Sb": [2.82, 2.82, 2.82, 2.82]}, "by_charge": {"+1": {"is_settled": false, "nearest_atoms_Å": {"Sb": [2.31, 2.31, 2.34, 2.35]}, "guest_off_its_site_Å": 0.05, "largest_move_of_a_host_atom_Å": 0.51, "the_cell's_moment_μB": 0, "highest_filled_orbital": {"eV": -0.22, "percent_on_the_guest": 1}, "lowest_empty_orbital": {"eV": 0.54, "percent_on_the_guest": 12}}}}, "DD-RSH-CAM": {"moments_and_shares": "Hirshfeld's and Voronoi's, in our DFT code", "nearest_atoms_of_the_replaced_atom_Å": {"Sb": [2.82, 2.82, 2.82, 2.82]}, "by_charge": {"+1": {"no_atom_moved_in_this_functional": true, "nearest_atoms_Å": {"Sb": [2.31, 2.31, 2.34, 2.34]}, "guest_off_its_site_Å": 0.07, "largest_move_of_a_host_atom_Å": 0.53, "the_cell's_moment_μB": 0, "highest_filled_orbital": {"eV": -0.2, "percent_on_the_guest": 1}, "lowest_empty_orbital": {"eV": 0.44, "percent_on_the_guest": 11}}, "0": {"no_atom_moved_in_this_functional": true, "nearest_atoms_Å": {"Sb": [2.33, 2.33, 2.34, 2.35]}, "guest_off_its_site_Å": 0.09, "largest_move_of_a_host_atom_Å": 0.54, "the_cell's_moment_μB": 1, "moment_on_the_guest_μB": 0.14, "highest_filled_orbital": {"eV": 0.06, "percent_on_the_guest": 11}, "lowest_empty_orbital": {"eV": 0.54, "percent_on_the_guest": 11}}}}}, "structure": {"host": {"relaxed_in": "r²SCAN+rVV10", "relaxed_by": "our DFT code", "cell": {"a": 6.521}, "sites": [["In", "4a", 0, 0, 0], ["Sb", "4c", 0.25, 0.25, 0.25]], "starting_structure": "a measured one from the Crystallography Open Database"}, "defect_in_r²SCAN+rVV10": {"supercell_vectors_Å": [[9.781, 0.0, -9.781], [0.0, 9.781, -9.781], [9.781, 9.781, 0.0]], "the_16_nearest_atoms_from_the_guest_by_charge_Å": {"+1, not settled": [["Sb", -1.37, -1.27, 1.36], ["Sb", 1.38, -1.27, -1.35], ["Sb", -1.32, 1.41, -1.32], ["Sb", 1.31, 1.41, 1.34], ["In", 0.0, -3.13, -3.19], ["In", 0.01, -3.12, 3.2], ["In", -3.2, -3.14, -0.02], ["In", 3.21, -3.14, 0.04], ["In", -3.17, 0.06, -3.18], ["In", 3.17, 0.06, 3.19], ["In", 3.21, 0.12, -3.19], ["In", -3.2, 0.12, 3.2], ["In", 3.16, 3.24, -0.03], ["In", -3.17, 3.24, 0.05], ["In", 0.06, 3.26, -3.18], ["In", -0.06, 3.26, 3.2]]}}}, "notes": {"on all the methods": ["Charges from +1 to −3 were calculated, in a supercell of 54 atoms whose images lie 13.8 Å apart. There, at one mean-value k-point, away from Γ, VASP relaxed 47 defect structures with PBEsol, and then, with r²SCAN+rVV10, the best at each charge that the defect held. A relaxation stops, often at its first step in the second functional, once it is predicted to gain under 4 meV more in the first or 8 meV in the second (16 after its first step), and that gain is counted. One that runs out of steps may have up to 50 meV left. The size correction (after Kumagai and Oba) uses a static permittivity of 16.0, from our DFT code's perturbation theory with HSE06. That permittivity may not be converged. Of the structures in PBEsol, 28 began from random distortions, at charges of +1, 0 and −1, and one of these came to no usable end. Where PBEsol left other forms near the best there, the lowest few were relaxed in r²SCAN+rVV10 too. That stage found no clearly lower state that is counted.", "Only the nearest neighbours are listed, so longer bonds may be left out.", "Every value leaves out spin–orbit coupling.", "The host was relaxed with its symmetry kept. On a coarser k-mesh that both codes took, VASP's gap with the supercell's PAW files differs from our DFT code's in HSE06 by +0.021 eV (+5.8%), and in DD-RSH-CAM by +0.098 eV (+22.5%). The conduction-band bottom is set by our DFT code's gap, so depths below it from VASP's cells would change by as much against VASP's own.", "DD-RSH-CAM's share of exact exchange comes from the electronic permittivity in HSE06, since r²SCAN nearly closes the gap, and wasn't made self-consistent. Fitted to the screening in the random-phase approximation on r²SCAN's bands, its inverse range is 1.12 Å⁻¹.", "Spin–orbit coupling closes the host's gap in r²SCAN, or nearly does, and may invert its bands, so that gap's change may understate how far the edges move.", "The search can still miss a lower structure. In 91 settled defects of a random sample, twelve further random starting structures at each charge that they held lowered the least energy at some Fermi level by over 0.1 eV in 11, in r²SCAN's first supercell. The median of those falls was 0.4 eV (17% of the gap), and the largest 1.9 eV. Counting unstable charges too, 27 of 424 states fell by over 0.1 eV. This record's values include no such further random structures.", "To scale any error here, 0.1 eV is 28% of this crystal's gap in HSE06. The tests and other runs of ours that the methods' notes cite mostly used earlier builds of the programs."], "on r²SCAN+rVV10": ["Aligned by the mean electrostatic potential, HSE06's valence-band top lies 0.20 eV below r²SCAN+rVV10's, and its conduction-band bottom 0.05 eV above r²SCAN+rVV10's, whose gap is 0.11 eV with the supercell's settings. Spin–orbit coupling is left out, and may narrow that gap by up to a few tenths of an eV. Unless it is said below, a deep level stays put while those edges move, so its depth changes by that edge's shift.", "With r²SCAN+rVV10, VASP also relaxed the states that are stable or nearly so in a larger supercell, of 128 atoms whose images lie 18.4 Å apart, and corrected them likewise. That changed their energies by −0.28 eV at +1, −0.10 eV at 0 and +0.08 eV at −1. In that cell they and the perfect crystal were last relaxed with four k-points in place of one, which by itself changed their energies by up to 0.07 eV. The results include those changes, while the structures are the first cell's. Any other charge takes the change of the nearest one that was repeated. Counting from the valence-band top, the first cell alone gave (+1/0) at 0.19 eV. A still larger cell might move the formation energy by up to as much again, either way.", "The level (+1/0) isn't settled: at a charge of 0, no sure result came of the search for a distortion that traps its electron. It isn't known whether the defect can turn negative. It isn't clear whether one of its orbitals shifts with a band edge from r²SCAN to HSE06, which leaves its formation energy unsettled.", "At a charge of +1, it has 4 Sb at 2.31 to 2.34 Å, where In had 4 Sb at 2.82 Å.", "These further numbers aren't settled. By r²SCAN+rVV10's own states, at +1, 0, −1, −2 and −3, (+1/0) lies 0.01 eV inside the conduction band.", "These numbers aren't settled, and are only for information. The charges that came out stable are +1 and 0. With the Fermi level at the valence-band top, the formation energy came out at 4.19 eV at a charge of +1 and 4.54 eV or less at 0. A bound isn't a run's energy, but that of the next charge with a weakly bound carrier added. In mid-gap the formation energy came out at 4.37 eV.", "With the Fermi level at the valence-band top, the formation energy is 5.17 eV at a charge of −1, 6.48 eV at −2 and 7.94 eV at −3. By these runs those charges are never stable, and in a larger cell the defect may not keep them.", "The chemical potentials rest on energies at 0 K in r²SCAN+rVV10, by our DFT code, of the elements, the host and any competing phases, each relaxed within its symmetry and searched for lower magnetic states in small cells. Those phases were picked from lists of known and predicted crystals by earlier calculations and learned potentials' estimates, so one may have been missed. Unmeasured cells that seem to be only the host with a little of the guest weren't counted."], "on HSE06": ["Our DFT code then relaxed the perfect cell and five of the defect's structures in HSE06, on the same lattice but without dispersion forces. The perfect cell's atoms hardly moved. The valence-band top is the perfect cell's highest level, moved by HSE06's step from its k-point to the true top, and the gap of 0.4 eV is HSE06's by our DFT code. Spin–orbit coupling is left out, and may narrow that gap by up to a few tenths of an eV.", "At each structure's end our DFT code searched for a lower electronic state, with the net spin free. The atoms were held in that search, so it can miss a state that is lower only once they have moved. For the states that count it found none more than 0.03 eV lower.", "With r²SCAN+rVV10, VASP also relaxed the states that are stable or nearly so in a larger supercell, of 128 atoms whose images lie 18.4 Å apart, and corrected them likewise. That changed their energies by −0.28 eV at +1, −0.10 eV at 0 and +0.08 eV at −1. In that cell they and the perfect crystal were last relaxed with four k-points in place of one, which by itself changed their energies by up to 0.07 eV. HSE06 wasn't run in that cell, and its energies at those charges are given the same changes. Any other charge takes the change of the nearest one that was repeated.", "As the Fermi level rises through the gap, the defect's charge goes from +1 to 0. (+1/0) isn't settled: at a charge of 0, no sure result came of the search for a distortion that traps its electron. It isn't known whether the defect can turn negative.", "Counting from the valence-band top, the study from r²SCAN+rVV10's energies, in the same gap, has (+1/0) not settled.", "At a charge of +1, it has 4 Sb at 2.31 to 2.35 Å, where In had 4 Sb at 2.82 Å.", "The defect's own relaxation in HSE06 gained 0.01 eV at +1, 0.01 eV at 0, 0.01 eV at −1, 0.01 eV at −2 and 0.02 eV at −3.", "These further numbers aren't settled. By HSE06's own states, at +1, 0, −1, −2 and −3, (+1/0) lies 0.07 eV inside the conduction band."], "on DD-RSH-CAM": ["Our DFT code then relaxed the perfect cell and five of the defect's structures in DD-RSH-CAM, on the same lattice but without dispersion forces. The perfect cell's atoms hardly moved. The valence-band top is the perfect cell's highest level, moved by DD-RSH-CAM's step from its k-point to the true top, and the gap of 0.4 eV is DD-RSH-CAM's by our DFT code. Spin–orbit coupling is left out, and may narrow that gap by up to a few tenths of an eV. DD-RSH-CAM's share of exact exchange falls from 100% at short range to 7% at long range, which is the inverse of the crystal's electronic permittivity, and is half way between at 0.4 Å.", "A carrier that is widely spread in r²SCAN isn't shown to be localised in the hybrid. Such an electron's level is less sure.", "At each structure's end our DFT code searched for a lower electronic state, with the net spin free. The atoms were held in that search, so it can miss a state that is lower only once they have moved. For the states that count it found none more than 0.03 eV lower.", "With r²SCAN+rVV10, VASP also relaxed the states that are stable or nearly so in a larger supercell, of 128 atoms whose images lie 18.4 Å apart, and corrected them likewise. That changed their energies by −0.28 eV at +1, −0.10 eV at 0 and +0.08 eV at −1. In that cell they and the perfect crystal were last relaxed with four k-points in place of one, which by itself changed their energies by up to 0.07 eV. DD-RSH-CAM wasn't run in that cell, and its energies at those charges are given the same changes. Any other charge takes the change of the nearest one that was repeated.", "As the Fermi level rises through the gap, the defect's charge goes from +1 to 0. (+1/0) lies 0.35 eV above the valence-band top and 0.08 eV below the conduction-band bottom. No negative state was found to be stable in the gap (though the crossing (0/−1) lies only 0.15 eV inside the conduction band).", "Counting from the valence-band top, the study from r²SCAN+rVV10's energies, in HSE06's gap of 0.4 eV, has (+1/0) not settled.", "At a charge of +1, it has 4 Sb at 2.31 to 2.34 Å, where In had 4 Sb at 2.82 Å. At a charge of 0, with one unpaired electron and 51% of the atoms' spin on one C and four Sb, it has 4 Sb at 2.34 Å, where In had 4 Sb at 2.82 Å.", "The defect's own relaxation in DD-RSH-CAM gained 0.00 eV at +1, 0.00 eV at 0, 0.00 eV at −1, 0.01 eV at −2 and 0.02 eV at −3.", "No sure result came of the search for a distortion that traps an electron at a charge of +1, so a lower state at a charge of 0 may have been missed."]}, "run_times": ["HSE06 single point, with a search for lower states, in our DFT code (54 atoms): 318 s on 8 vCPUs (AMD EPYC).", "HSE06 relaxation, with a search for lower states, in our DFT code, 6 runs (54 atoms): 231 to 1,696 s each on 8 vCPUs (AMD EPYC, Intel Xeon).", "HSE06 band edges of the host in our DFT code (2 atoms): 9 s on 16 vCPUs (Intel Xeon).", "DD-RSH-CAM single point, with a search for lower states, in our DFT code (54 atoms): 512 s on 8 vCPUs (AMD EPYC).", "DD-RSH-CAM relaxation, with a search for lower states, in our DFT code, 6 runs (54 atoms): 279 to 3,245 s each on 8 vCPUs (AMD EPYC, Intel Xeon).", "DD-RSH-CAM band edges of the host in our DFT code (2 atoms): 11 s on 16 vCPUs (Intel Xeon).", "HSE06 single point of a reference in our DFT code, 2 runs (1 to 4 atoms): 16 to 20 s each on 8 vCPUs (AMD EPYC).", "r²SCAN+rVV10 single point, with a search for lower states, in our DFT code, 2 runs (54 atoms): 50 to 51 s each on 8 vCPUs (AMD EPYC).", "r²SCAN+rVV10 single point of a reference in our DFT code, 2 runs (1 to 4 atoms): 3 to 4 s each on 8 vCPUs (AMD EPYC)."]}